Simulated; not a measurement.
{"formula": "Mg6Bi2AsN", "space_group": "Fm-3m", "property": "band gap", "method": {"name": "HSE06, without phonons or spin–orbit coupling, but for the values that name the coupling", "program": "dft", "known_error": "In our tests on 56 compounds of Tl, Pb or Bi, HSE06 without spin–orbit coupling missed the measured gap by 0.5 eV on average, and was usually too wide."}, "notes": ["The change that spin–orbit coupling makes to the gap is from HSE06 made self-consistent with it.", "The gap with the coupling is the one to compare with measurement.", "In our tests on 16 gaps under 4 eV, HSE06 with the coupling was 0.2 eV narrower than measured on average, and it can be 1 eV narrower in an ionic crystal.", "The remaining notes are on the crystal's structure and ground state.", "The ground state's two gaps alone don't show whether spin–orbit coupling has inverted the bands."], "caution": "Some of these results are doubtful; see the notes after them.", "values": {"band_gap_eV": 0.75, "gap_type": "direct", "valence_top_at": "Γ", "conduction_bottom_at": "Γ", "least_direct_gap_eV": 0.75, "band_gap_with_spin_orbit_eV": 0.33, "least_direct_gap_with_spin_orbit_eV": 0.33}, "structure": {"cell": {"a": 9.37}, "sites": [["Mg", "24e", 0.273, 0, 0], ["Bi", "8c", 0.25, 0.25, 0.25], ["As", "4a", 0, 0, 0], ["N", "4b", 0.5, 0.5, 0.5]], "relaxed_in": "r²SCAN", "starting_structure": "a calculated one from the Alexandria database"}, "ground_state": {"method": "r²SCAN", "program": "dft", "energy_above_hull_meV_per_atom": 65, "band_gap_eV": 0.7, "band_gap_with_spin_orbit_eV": 0.34, "magnetic_order": "none"}, "notes_on_the_results": {"notes": ["In so narrow a gap the coupling may have inverted the bands, which this calculation doesn't check."]}, "run_times": {"this_property": ["HSE06 single point with band energies (10 atoms, 4×4×4 k-mesh, bands at 1 k-point): 15 s on 16 vCPUs (AMD EPYC).", "HSE06+SOC single point (10 atoms, 4×4×4 k-mesh): 73 s on 16 vCPUs (AMD EPYC).", "Together these used 23 vCPU-minutes."]}}